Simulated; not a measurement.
{"formula": "Na2HfSnS4", "space_group": "P2/m", "property": "electric field gradients and quadrupole couplings", "method": {"name": "r²SCAN", "program": "dft", "known_error": "In our tests on 74 crystals, 83 quadrupole couplings of various elements lay typically 10% from the measured ones, and within 25% four times in five, though small ones can be far off."}, "notes": ["The gradients are for atoms at rest. Vzz is the tensor's principal value of largest size. A coupling is the size of eQVzz/h, for the isotope's tabulated quadrupole moment Q (Stone, IAEA, INDC(NDS)-0833, 2021). A site's number counts its element's sites in the structure's order.", "Spin–orbit coupling is left out, which can move the gradients at and beside Hf and Sn. In our tests it moved some heavy elements' by next to nothing, and Bi's in Bi₂Se₃ by over half."], "caution": "Some of these results are doubtful; see the notes after them.", "values": {"sites": {"Na1": {"Vzz_1e21_V_per_m2": 0.33, "asymmetry": 0.92, "Vzz_axis": "at 78° to its shortest bond (to S)", "isotope": "23Na", "quadrupole_coupling_size_MHz": 0.842, "highest_NQR_line_MHz": 0.476}, "Na2": {"Vzz_1e21_V_per_m2": -0.24, "asymmetry": 0.37, "Vzz_axis": "at 44° to its shortest bond (to S)", "isotope": "23Na", "quadrupole_coupling_size_MHz": 0.591, "highest_NQR_line_MHz": 0.302}, "Hf": {"Vzz_1e21_V_per_m2": -18.7, "asymmetry": 0.3, "isotope": "177Hf", "quadrupole_coupling_size_MHz": 1523, "highest_NQR_line_MHz": 323}, "Sn": {"Vzz_1e21_V_per_m2": 3.03, "asymmetry": 0.18}, "S1": {"Vzz_1e21_V_per_m2": -1.92, "asymmetry": 0.06, "isotope": "33S", "quadrupole_coupling_size_MHz": 3.22, "highest_NQR_line_MHz": 1.61}, "S2": {"Vzz_1e21_V_per_m2": 2.2, "asymmetry": 0.86, "isotope": "33S", "quadrupole_coupling_size_MHz": 3.69, "highest_NQR_line_MHz": 2.06}}}, "structure": {"cell": {"a": 6.864, "b": 3.852, "c": 6.992, "beta": 108.36}, "sites": [["Na", "1a", 0, 0, 0], ["Na", "1f", 0, 0.5, 0.5], ["Hf", "1e", 0.5, 0.5, 0], ["Sn", "1g", 0.5, 0, 0.5], ["S", "2m", 0.2825, 0, 0.7817], ["S", "2n", 0.2747, 0.5, 0.2259]], "relaxed_in": "r²SCAN", "starting_structure": "a calculated one from the Alexandria database"}, "ground_state": {"method": "r²SCAN", "program": "dft", "energy_above_hull_meV_per_atom": 65, "magnetic_order": "none"}, "notes_on_the_results": {"notes": ["Where the asymmetry is near 1, Vzz's sign and axis say little.", "The remaining notes are on the crystal's structure and ground state.", "In r²SCAN, a gap as narrow as this crystal's is often half the real one, or less."]}, "run_times": {"this_property": ["r²SCAN single point with electric field gradients (8 atoms, 490 k-points): 10 s on 16 vCPUs (Intel Xeon)."]}}